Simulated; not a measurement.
{"formula": "LiSO3Br", "space_group": "C2/m", "property": "refractive index and optical absorption", "method": {"name": "r²SCAN+rVV10 by independent particles, moved to HSE06's gap, without excitons, local fields, phonons or spin–orbit coupling", "program": "dft", "known_error": "In our tests on 54 crystals with direct gaps over 1.2 eV, it missed the refractive index measured below the gap by 3% on average, while Abbe numbers were about a quarter too high, and absorption near the edge was often only half the measured."}, "notes": ["Local fields would lower the index and the absorption most for light polarised perpendicular to its layers. In our tests on four layered semiconductors, that index less the one within the layers was 0.2 to 0.6 too high, so a large birefringence may be half the real one, and a small one many times too small or of the wrong sign.", "The remaining notes are on the crystal's structure and ground state.", "The gap in r²SCAN+rVV10 is typically 20 to 30% too narrow, by our tests."], "caution": "Some of these results are doubtful; see the notes after them.", "values": {"refractive_index_at_long_wavelengths": 1.66, "electronic_permittivity": 2.75, "refractive_index_at_589_nm": 1.68, "refractive_index_at_589_nm_by_polarisation": {"nearly perpendicular to the bc plane": 1.59, "along b": 1.61, "at 4° from c": 1.83}, "birefringence_at_long_wavelengths": 0.215, "birefringence_at_589_nm": 0.239, "abbe_number": 42, "onset_of_direct_absorption_at_1_per_μm_eV": 5.63, "onset_above_band_gap_eV": 0.67, "onset_of_direct_absorption_at_10_per_μm_eV": 6.39, "direct_absorption_at_589_nm_per_μm": 0, "efficiency_of_an_ideal_solar_cell_0.5_μm_thick_by_direct_absorption_percent": 0.0}, "structure": {"cell": {"a": 8.743, "b": 7.657, "c": 6.104, "beta": 93.07}, "sites": [["Li", "4g", 0, 0.1913, 0], ["S", "4i", 0.2931, 0, 0.2057], ["Br", "4i", 0.2751, 0, 0.5668], ["O", "4i", 0.1329, 0, 0.1203], ["O", "8j", 0.1279, 0.3405, 0.8425]], "relaxed_in": "r²SCAN+rVV10", "starting_structure": "a calculated one from the Open Quantum Materials Database"}, "ground_state": {"method": "r²SCAN+rVV10", "program": "dft", "energy_above_hull_meV_per_atom": 23, "magnetic_order": "none"}, "notes_on_the_results": {"notes": ["Every transition is moved up by 1.04 eV, which makes the least direct gap 5.04 eV, as in HSE06. The band gap in HSE06 is 4.96 eV, and without phonons nothing is absorbed between the two.", "The transition across r²SCAN+rVV10's least direct gap, at Γ, is forbidden or nearly so: its Kane energy 2|p|²/m is under 0.01 eV. The first transition at that point whose mean Kane energy is 1 eV or more lies 1.29 eV higher.", "Direct absorption that is under 1 per μm, but can still matter in a thick piece, begins at the least direct gap of 5.04 eV.", "Some polarisation reaches 1 per μm at 5.52 eV, and at 5.91 eV all of them do, a spread of 0.40 eV. The first polarisation lies along b and the last at 38° from c, 90° apart.", "Up to 12 eV, the mean ε₂, smoothed by 0.1 eV, has peaks of 3.5 at 7.1 eV and 3.9 at 10.4 eV.", "Spin–orbit coupling, which is left out, narrows the band gap by 0.06 eV, and may move the onsets by as much.", "The onsets share the error of HSE06's gap. In our tests on crystals other than halides to which it gave 4 to 6 eV, HSE06 missed 14 measured band gaps by 0.4 eV on average, nearly always too narrow, and 28 edges of absorption by as much, either way."]}, "run_times": {"this_property": ["HSE06 single point with band energies (12 atoms, 30 k-points, bands at 4 k-points): 18 s on 16 vCPUs (Intel Xeon).", "r²SCAN+rVV10 single point with independent-particle optics (12 atoms, 96 k-points, 48-point k-mesh for the optics, 76 bands, k·p interpolation between the k-points): 46 s on 4 vCPUs (Intel Xeon).", "r²SCAN+rVV10 single point with independent-particle optics (12 atoms, 96 k-points, 1 k-point for the optics, 24 empty bands): 25 s on 4 vCPUs (Intel Xeon).", "Together these used 9.5 vCPU-minutes."]}}